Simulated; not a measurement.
{"formula": "Rb2K2HgSb2", "space_group": "R-3m", "property": "orbital make-up of the electronic states", "method": {"name": "r²SCAN+rVV10, with Löwdin's projections of the states", "program": "our DFT code", "known_error": "In our tests on 61 crystals, our DFT code and VASP agreed within 0.05 eV on a centre and 1 point on a share nine times in ten, but another choice of orbitals often changes a share by 10 to 60% of itself, and typically moves a centre by 0.1 eV, or by 0.3 for an early metal's d and 0.7 for a metal's p."}, "notes": ["Our DFT code projects the states on free atoms' orbitals, made orthogonal by Löwdin's method, and our own script averages over energy, so counts and shares are approximate.", "A shell's centre is the mean energy of the middle 80% of its filled states, over all its element's atoms, and its marks are the means around their 10% and 90% points. Its count includes its share of the bonds, so a formally empty shell has one too.", "Energies are from the valence-band top, and states are counted down to −17 eV. A shell may have gaps between its marks, so its centre is a mean and needn't be a level. Weight in a distant band can pull a mark far out, and the centre too.", "The shares of the highest filled and the lowest empty state are means over any states that are degenerate with them. Those within 0.3 eV can differ, since a flatter band nearby can outweigh that state.", "These states are calculated without spin–orbit coupling, which would split Hg 5d, Rb 4p and Sb 5p.", "The remaining notes are on the crystal's structure and ground state.", "Without spin–orbit coupling, a narrow gap in r²SCAN+rVV10 of a compound of Sb, Te, Hg or Tl can be too wide as well as too narrow."], "caution": "Some of these results are doubtful; see the notes after them.", "structure": {"cell": {"a": 6.111, "c": 29.489}, "sites": [["Rb", "6c", 0, 0, 0.3818], ["K", "6c", 0, 0, 0.208], ["Hg", "3a", 0, 0, 0], ["Sb", "6c", 0, 0, 0.0902]], "relaxed_in": "r²SCAN+rVV10", "starting_structure": "a calculated one from the Open Quantum Materials Database"}, "values": {"filled_shells": {"Rb 4p": {"electrons_per_atom": 6.0, "centre_eV": -12.0, "lower_mark_eV": -12.1, "upper_mark_eV": -11.9}, "K 3p": {"electrons_per_atom": 6.0, "centre_eV": -14.56, "lower_mark_eV": -14.6, "upper_mark_eV": -14.5}, "Hg 5d": {"electrons_per_atom": 9.9, "centre_eV": -7.12, "lower_mark_eV": -7.8, "upper_mark_eV": -6.8}, "Sb 5s": {"electrons_per_atom": 1.8, "centre_eV": -7.99, "lower_mark_eV": -9.2, "upper_mark_eV": -5.3}, "Sb 5p": {"electrons_per_atom": 4.6, "centre_eV": -0.74, "lower_mark_eV": -2.6, "upper_mark_eV": -0.1}}, "shares_within_0.3_eV_of_the_valence_band_top_percent": {"Sb 5p": 91, "Hg 5d": 1, "the rest": 7}, "shares_within_0.3_eV_of_the_conduction_band_bottom_percent": {"Sb 5s": 21, "Sb 5p": 16, "Hg 5d": 2, "the rest": 61}, "shares_of_the_highest_filled_state_percent": {"Sb 5p": 95, "Hg 5d": 1, "the rest": 4}, "shares_of_the_lowest_empty_state_percent": {"Sb 5s": 23, "Sb 5p": 11, "Hg 5d": 2, "the rest": 64}}, "ground_state": {"method": "r²SCAN+rVV10", "program": "our DFT code", "energy_above_hull_meV_per_atom": 0, "magnetic_order": "none"}, "notes_on_the_results": {"notes": ["The highest energy at which Rb 4p holds most of the states is −11.89 eV, and the next band begins 2.65 eV above that. The highest energy at which K 3p holds most of the states is −14.49 eV, and the next band begins 2.35 eV above that.", "The rest of the states lies in shells that aren't named, such as most elements' outer s, or in no orbital, as between the atoms. At the conduction-band bottom it is so large that the named shells are a poor description. Most metals' empty p shells aren't projected on, so their neighbours' counts and shares take in part of that weight."]}, "run_times": {"this_property": ["Our DFT code, r²SCAN+rVV10 single point with density of states (7 atoms, 5×5×5 k-mesh, 11×11×11 k-mesh for the density of states): 32 s on 16 vCPUs (Intel Xeon)."]}}